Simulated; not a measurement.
{"formula": "V3Br7Cl", "space_group": "P3m1", "property": "magnetocrystalline anisotropy and orbital moments", "method": {"name": "r²SCAN with spin–orbit coupling, by second variation with a local stand-in for r²SCAN's exchange–correlation kernel in the spins' response", "program": "dft", "known_error": "On 20 ferromagnetic metals in our tests, given their measured structures and orders, it had the measured easy direction for 15 and the anisotropy constant within a factor of two for 10, but another order can reverse its sign."}, "notes": ["These values belong to the calculated collinear order, which may well not be the real one, and another order would have others.", "The finest k-mesh has 1,200 points, with 159 empty bands and a smearing of 0.1 eV.", "An element's sites are numbered as they come in the structure.", "The remaining notes are on the crystal's structure and ground state.", "r²SCAN+U+rVV10 can choose the wrong magnetic order, or give one to a crystal that really has none."], "caution": "The crystal's structure or ground state is in some doubt; see the notes after the results.", "values": {"anisotropy_constant_MJ_per_m3": null}, "structure": {"cell": {"a": 7.394, "c": 6.034}, "sites": [["V", "3d", 0.1682, 0.8318, 0], ["Br", "1a", 0, 0, 0.2476], ["Br", "3d", 0.4954, 0.5046, 0.2389], ["Br", "3d", 0.8371, 0.1629, 0.7651], ["Cl", "1b", "1/3", "2/3", 0.7774]], "relaxed_in": "r²SCAN+U+rVV10 (U = 1 eV on V)", "starting_structure": "a guess, made by putting other elements into another crystal's structure, and relaxing or resizing it with learned potentials"}, "ground_state": {"method": "r²SCAN+U+rVV10", "program": "dft", "energy_above_hull_meV_per_atom": 16, "magnetic_order": "ferromagnetic", "kind_of_order_is_decided_in_this_method": false}, "notes_on_the_results": {"notes": ["None of the figures below is given as a value, since it is an oxide or a halide that comes out as a metal, which is often false and then spoils the anisotropy.", "Spin–orbit coupling is added to the collinear state by second variation. In r²SCAN the spin moments within atomic spheres are V 2.11, Br2 −0.05, Br3 −0.05 μB. This calculation leaves out the U, so its moments and gap differ from the ground state's. The net spin moment gives μ₀M = 0.29 T.", "The spins come out lying in the plane at right angles to c. Along c they cost 0.085 meV per magnetic atom more, so K = −0.143 MJ/m³, to within about 0.002 from the k-points and their smearing.", "Orbital moments within atomic spheres, in second variation, with the spins along c and then along a, and positive where parallel to the atom's spin: V −0.026 and −0.030; Br2 0.004 and 0.004; Br3 0.004 and 0.004 μB.", "The remaining notes are on the crystal's structure and ground state.", "The magnetic order is undecided, since the lowest states are too close to rank with confidence.", "The ground state's Fermi level lies about 0.3 eV above a gap of about 0.6 eV, with 1 electron between them for every 11 atoms.", "The crystal comes out as a metal with its U, which suits insulators: a U favours moments, and an order of charges or orbitals that would open a gap can be missed."]}, "run_times": {"this_property": ["r²SCAN single point with force-theorem magnetic anisotropy, 2 runs (11 atoms, 150 k-points, spin-polarised): 79 s and 5.5 min (1,200-point k-mesh for the non-self-consistent bands) on 16 vCPUs (Intel Xeon).", "pymatgen, Ewald sums of magnetic dipoles: 1 s on 4 vCPUs (AMD EPYC).", "Together these used 1.8 vCPU-hours."]}}